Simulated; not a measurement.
{"material": "amorphous Si₆₀Al₃₂Zr₈ oxynitride with 51% N", "nominal_atomic_percent": {"Al": 12.98, "N": 30.32, "O": 29.13, "Si": 24.33, "Zr": 3.24}, "how_its_cells_were_made": "The learned potential PET-MAD-S 1.6 cooled 6 melts of about 99 atoms (starting temperature 3700 to 4200 K) at 82 to 93 K/ps, with its pressure corrected to DFT's, to 45% of their starting temperature, and then to 300 K in a few ps. VASP, in r²SCAN+rVV10 without spin, then relaxed each glass's atoms and volume at 0 K. Springs kept the hot anions from pairing. So fast a quench leaves more disorder than a real glass has, and the composition may really crystallise or unmix.", "cell": "Number 6 of 6. One cell's values scatter about the glass's.", "atoms_in_the_cell": {"Al": 13, "N": 29, "O": 30, "Si": 24, "Zr": 3}, "structure": {"method": "A learned potential's quench, last relaxed in r²SCAN+rVV10 by our DFT code.", "cubic_cell_side_angstrom": 10.457, "positions_angstrom": {"Al": [[8.76, 2.08, 0.47], [8.22, 7.08, 7.95], [9.83, 5.52, 5.56], [5.44, 3.54, 3.33], [0.61, 2.78, 1.92], [3.05, 2.44, 1.49], [6.43, 1.39, 4.75], [5.0, 6.67, 7.51], [1.79, 7.49, 1.97], [7.04, 8.06, 0.09], [10.31, 9.12, 8.22], [5.04, 6.74, 4.23], [10.43, 5.59, 8.18]], "N": [[9.0, 2.68, 6.89], [7.61, 6.56, 9.72], [9.43, 3.57, 1.55], [1.35, 8.38, 7.41], [0.58, 1.21, 2.87], [3.12, 0.66, 2.2], [4.39, 5.06, 3.16], [7.65, 9.69, 9.87], [10.41, 9.56, 10.12], [6.99, 1.94, 0.12], [5.08, 5.8, 5.83], [4.85, 2.51, 1.87], [8.8, 5.43, 7.13], [9.82, 9.96, 4.64], [1.24, 2.98, 7.8], [0.19, 0.33, 7.33], [6.15, 6.82, 2.69], [8.4, 8.1, 1.4], [8.84, 0.46, 1.68], [1.62, 2.33, 0.31], [1.15, 5.5, 6.76], [6.14, 4.65, 0.76], [5.27, 2.83, 4.95], [8.78, 8.67, 7.04], [3.69, 7.47, 8.61], [10.32, 7.23, 5.27], [5.28, 5.3, 8.72], [2.14, 10.2, 4.87], [9.51, 4.13, 4.44]], "O": [[8.48, 1.69, 4.19], [5.69, 0.36, 8.67], [3.89, 9.32, 6.74], [3.91, 6.15, 0.81], [8.0, 7.96, 4.28], [7.75, 4.05, 9.13], [2.65, 7.43, 5.41], [2.65, 4.5, 9.4], [8.67, 5.87, 2.57], [2.12, 3.64, 2.5], [0.45, 1.91, 5.33], [1.35, 9.15, 2.44], [7.13, 3.78, 3.13], [6.46, 7.66, 7.52], [3.74, 3.83, 7.17], [2.04, 6.24, 3.18], [6.86, 0.28, 5.95], [0.57, 6.69, 1.07], [2.69, 10.06, 9.06], [9.73, 1.97, 9.4], [4.48, 8.47, 4.24], [0.15, 4.59, 9.62], [5.83, 0.51, 3.4], [5.3, 0.04, 0.81], [9.91, 7.07, 8.93], [2.43, 4.13, 5.0], [6.53, 3.72, 6.94], [5.37, 8.05, 0.16], [2.75, 8.31, 0.63], [4.61, 2.89, 9.74]], "Si": [[4.85, 0.74, 2.18], [2.7, 4.83, 3.51], [6.66, 5.2, 9.66], [1.84, 0.08, 3.19], [5.76, 3.0, 0.49], [3.93, 7.49, 10.28], [8.64, 4.24, 2.95], [4.11, 4.14, 8.83], [8.98, 9.59, 0.62], [2.88, 8.84, 8.0], [5.2, 5.75, 1.76], [10.25, 1.89, 7.86], [7.77, 7.32, 2.79], [1.28, 7.2, 6.21], [6.4, 0.41, 10.12], [8.01, 3.94, 7.51], [3.31, 8.94, 5.25], [2.07, 4.03, 6.62], [1.38, 3.45, 9.48], [9.18, 8.51, 5.33], [9.44, 2.62, 5.23], [9.48, 0.56, 3.26], [0.61, 0.28, 5.68], [5.24, 4.11, 6.05]], "Zr": [[1.74, 10.22, 0.29], [9.46, 5.95, 0.46], [6.82, 9.67, 7.5]]}}, "density": {"method": "The volume that VASP's r²SCAN+rVV10 gave after the learned potential's quench.", "known_error": "It was 4% from the measured density (root mean square) in 45 oxide glasses and dense films.", "g_per_cm3": 3.17}, "thermal_conductivity": {"method": "Calculated by the harmonic theory of Allen and Feldman, in r²SCAN+rVV10 without spin, by our plane-wave PAW DFT code. That relaxed the cell's atoms again at its volume, to 0.003 eV/Å, and found its force constants by perturbation theory, at 500 eV and Γ. They were interpolated to 4×4×4 wavevectors, with the long-ranged forces of the Born charges. A mode's diffusivity sums its couplings to the others by the heat flux, and we gave that sum's delta function a Gaussian's standard deviation of 1.7 meV, which is four spacings of the lower half of the modes. The modes have Bose–Einstein statistics, and the structure is frozen at every temperature. Anharmonicity, the long free paths of sound waves, any electrons' heat and a film's interfaces are left out.", "known_error": "It usually reads low, and it failed its check on films. For about 55 bulk oxide glasses at room temperature, it gave a median 0.8 of the measured value, and 0.65 to 1.1 for eight in ten. About a quarter of those were measured as diffusivities, which we multiplied by our own heat capacities. For 19 oxide and nitride films the median was 0.8 too, but that range was 0.5 to 1.6, and it predicted the changes between one laboratory's films no better than assuming none. In–Zn and In–Ga–Zn oxides read 0.45 to 0.75, and no oxide of Hf or Zr could be checked. Other temperatures are nearly unchecked, and the cold values can be much lower still, as Si₃N₄'s was at 100 K.", "at_300_k_w_per_m_k": 1.17, "along_x_y_and_z_at_300_k_w_per_m_k": [1.08, 1.08, 1.33], "by_temperature_w_per_m_k": {"100 K": 0.466, "150 K": 0.719, "200 K": 0.912, "250 K": 1.06, "300 K": 1.17, "400 K": 1.31, "500 K": 1.4, "600 K": 1.46}}, "dielectric_response": {"method": "Perturbation theory in r²SCAN+rVV10 by our DFT code, on a shifted 2×2×2 mesh, with the ions' part from the harmonic modes at Γ. One soft mode can dominate that part in a cell.", "known_error": "These weren't themselves checked against measurements. In 356 oxide cells both constants were a median 2% above those of a method in VASP, whose static constant erred by about 25% against measured oxides. That one was 1.6 to 1.8 times too high for five of nine films with much La or Zr, and only 0.4 to 0.6 of the four highest measured constants, those of Nb₂O₅, SrTa₂O₆, LaLuO₃ and a bismuth borate.", "electronic_dielectric_constant": 3.49, "static_dielectric_constant": 8.65, "mean_born_charges_e": {"Al": 2.74, "N": -2.32, "O": -2.0, "Si": 3.27, "Zr": 4.32}}, "run_times": ["r²SCAN+rVV10 relaxation, perturbation theory with a field and Allen–Feldman sums in our DFT code (99 atoms): 317 s on 16 vCPUs (AMD EPYC)."]}